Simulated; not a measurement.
{"material": "amorphous La₄₆Ti₂₈Ge₂₆ oxide", "family": "optical oxide films and glasses", "design": {"base": "La", "second": "Ge", "second_percent": 26, "third": "Ti", "third_percent": 28, "fourth": null, "fourth_percent": 0}, "nominal_atomic_percent": {"Ge": 9.39, "La": 16.61, "O": 63.9, "Ti": 10.11}, "method": "One cell of this glass, which learned potentials quenched from the melt and DFT then relaxed. One cell's values scatter about the glass's. Springs kept the hot anions from pairing. So fast a quench leaves more disorder than a real glass has, and the composition may really crystallise or unmix. VASP then calculated the cells in r²SCAN+rVV10 at one k-point, without spin. A cell counts as relaxed if no force is over 0.15 eV/Å. A learned potential proposes how the ions follow a strain or a field, and directions in which it slides are pinned. That can leave one cell's modulus a fifth too high. The moduli are Voigt's averages, an upper bound. Neighbours are counted within 1.32 times the cation's usual distance to its three nearest anions, and their means are over the cations. The mean bond length averages each kind of bond's median. The formation energy is from the elements' crystals and molecules, whose runs had their own cutoff and k-meshes, with no correction. The electrons' responses are plain r²SCAN's. The spectrum is of independent electrons on a finer mesh, with the empty bands raised by HSE06's shift. Tauc's line is fitted where α is 30,000 to 200,000 per cm, and no gap is given where it ends well below the cells' lowest transitions. The index is at 633 nm, from ε∞ in a finite field, with that spectrum's dispersion.", "check_against_measurements": {"summary": "Against measurements on dense films and bulk glasses of oxides and oxynitrides, this method's mean error, and its root-mean-square error in a change, were: density 1% low and 5% (45 cases); Young's modulus 18% low and 21% (29 cases); index 1% high and 3% (34 cases); dielectric constant κ 3% low and 37% (76 cases); Tauc gap 13% low and 23% (31 cases, and 1 with no value). Over amorphous materials of all sorts, they were 1% high and 2% for 50 bond lengths, and 1% high and 13% for 53 coordination numbers. No formation energy or thermal conductivity was compared.", "properties": {"density": {"bar": "met", "least_change_taken_as_resolved": "12%"}, "Young's modulus": {"bar": "missed, with an error in a change of 21% (23% among films), against a bar of 11% and 64% for predicting no change", "least_change_taken_as_resolved": "26%"}, "refractive index": {"bar": "missed, with an error in a change of 4.1% among films, against a bar of 3.5% and 19% for predicting no change", "least_change_taken_as_resolved": "7%"}, "dielectric constant κ": {"bar": "missed, with an error in a change of 37% (45% among films), against a bar of 15% and 90% for predicting no change", "least_change_taken_as_resolved": "57%"}, "Tauc gap": {"bar": "missed, with an error in a change of 23%, against a bar of 9% and 39% for predicting no change", "least_change_taken_as_resolved": "26%"}, "mean bond length": {"bar": "missed, with an error in a change of 2.7% among films, against a bar of 2% and 22% for predicting no change", "least_change_taken_as_resolved": "4%"}, "mean coordination number": {"bar": "missed, with an error in a change of 13% (15% among films), against a bar of 10% and 69% for predicting no change", "least_change_taken_as_resolved": "17%"}}}, "known_limit": "In the comparison with measurements, five of nine films with much La or Zr had a calculated κ of 1.6 to 1.8 times the measured one, though two of LaLuO₃ had a third too little. So a rise in κ that comes from adding either may not be real.", "atoms_in_the_cell": {"Ge": 9, "La": 16, "O": 62, "Ti": 10}, "density_g_per_cm3": 5.371, "youngs_modulus_gpa": 88.653, "mean_coordination": 6.029, "mean_bond_length_angstrom": 2.225, "formation_energy_ev_per_atom": -3.168, "static_dielectric_constant": 19.671, "refractive_index": 2.057, "tauc_gap_ev": 4.792, "bulk_modulus_gpa": 98.836, "shear_modulus_gpa": 32.822, "electronic_dielectric_constant": 4.089, "hse06_gap_between_levels_at_gamma_ev": 4.946, "failures": [], "structure_from_the_learned_potential": {"cubic_cell_side_angstrom": 11.069, "positions_angstrom": {"Ge": [[1.619, 2.606, 10.238], [0.409, 9.205, 2.877], [2.216, 10.981, 0.612], [7.216, 10.15, 9.508], [7.542, 8.895, 2.261], [4.203, 5.971, 7.209], [1.266, 4.659, 2.707], [0.039, 6.327, 8.363], [4.198, 5.67, 2.833]], "La": [[3.211, 5.461, 10.526], [7.396, 6.92, 8.571], [5.615, 10.508, 6.873], [5.317, 3.058, 5.342], [1.057, 3.837, 5.832], [10.626, 8.874, 10.512], [6.08, 7.434, 5.064], [9.513, 9.042, 6.382], [3.891, 8.652, 2.113], [6.39, 3.313, 8.821], [9.46, 4.454, 10.833], [2.063, 0.63, 4.287], [9.885, 1.31, 8.551], [4.362, 2.556, 1.823], [9.76, 6.467, 3.436], [1.986, 7.667, 5.497]], "O": [[9.247, 1.799, 3.832], [10.89, 4.859, 1.748], [6.852, 0.804, 5.067], [6.747, 3.379, 3.486], [10.844, 8.43, 4.433], [5.71, 2.4, 10.895], [4.868, 5.513, 8.785], [7.091, 5.476, 10.548], [9.179, 4.407, 4.488], [7.385, 0.342, 8.321], [8.211, 2.452, 10.046], [1.456, 3.091, 3.49], [7.225, 10.866, 0.007], [5.67, 9.302, 9.135], [5.141, 9.755, 4.682], [1.239, 1.205, 7.754], [2.077, 9.086, 9.247], [2.093, 9.253, 3.52], [2.561, 5.714, 1.942], [8.244, 4.673, 8.323], [10.692, 5.027, 7.262], [0.001, 3.05, 9.838], [1.287, 6.005, 9.518], [10.497, 8.188, 1.82], [0.905, 5.665, 4.185], [8.745, 2.302, 1.477], [7.18, 8.714, 6.744], [7.606, 7.716, 0.967], [4.213, 7.719, 6.94], [8.175, 5.065, 1.912], [2.356, 3.38, 0.534], [9.327, 0.243, 6.306], [4.426, 1.172, 3.915], [5.001, 4.958, 1.212], [2.883, 2.247, 5.986], [1.43, 9.484, 1.011], [7.95, 8.041, 3.748], [3.716, 6.981, 4.01], [5.004, 1.927, 7.482], [10.779, 10.197, 8.471], [5.52, 5.333, 6.209], [8.444, 8.925, 9.381], [0.244, 7.684, 7.29], [7.515, 3.078, 6.402], [3.953, 7.752, 10.876], [3.818, 10.401, 0.058], [5.953, 9.639, 2.302], [2.853, 3.035, 9.021], [2.615, 5.437, 6.712], [1.61, 10.01, 6.174], [9.768, 6.634, 9.514], [0.056, 10.954, 3.058], [3.454, 10.936, 8.104], [10.076, 0.024, 0.478], [5.644, 6.813, 2.585], [6.293, 1.179, 2.075], [2.693, 0.776, 2.01], [8.429, 10.391, 2.575], [8.432, 6.329, 6.264], [1.533, 0.827, 10.372], [9.973, 2.74, 6.502], [4.087, 4.159, 3.661]], "Ti": [[3.83, 9.166, 9.769], [9.621, 0.576, 2.086], [3.164, 1.7, 7.725], [8.654, 1.696, 5.548], [5.899, 0.121, 3.639], [8.406, 3.437, 3.095], [1.496, 10.413, 7.907], [7.203, 1.57, 0.433], [8.858, 4.558, 6.598], [6.754, 5.951, 1.164]]}}, "structure_relaxed_by_dft": {"cubic_cell_side_angstrom": 11.035, "positions_angstrom": {"Ge": [[1.579, 2.58, 10.29], [0.463, 9.198, 2.749], [2.39, 10.844, 0.49], [7.15, 10.034, 9.611], [7.62, 8.943, 2.292], [4.148, 6.017, 7.262], [1.308, 4.601, 2.577], [0.104, 6.288, 8.291], [4.177, 5.731, 2.797]], "La": [[3.24, 5.305, 10.465], [7.343, 6.892, 8.431], [5.625, 10.618, 6.986], [5.223, 3.282, 5.414], [1.015, 3.756, 5.675], [10.615, 8.813, 10.425], [5.962, 7.72, 4.878], [9.463, 8.978, 6.256], [3.92, 8.701, 1.898], [6.402, 3.202, 8.864], [9.388, 4.438, 10.789], [2.333, 0.411, 4.294], [9.826, 1.271, 8.588], [4.384, 2.591, 1.876], [9.773, 6.438, 3.322], [1.906, 7.599, 5.382]], "O": [[9.214, 1.808, 3.881], [10.881, 4.87, 1.644], [6.784, 0.803, 5.127], [6.691, 3.386, 3.557], [10.837, 8.412, 4.322], [5.72, 2.297, 10.928], [4.858, 5.254, 8.695], [7.063, 5.53, 10.479], [9.173, 4.419, 4.483], [7.275, 0.401, 8.552], [8.209, 2.4, 10.122], [1.489, 3.038, 3.37], [7.122, 10.649, 0.196], [5.685, 9.158, 9.094], [4.68, 10.052, 4.814], [1.18, 1.186, 7.8], [1.936, 9.087, 9.21], [2.135, 9.098, 3.411], [2.578, 5.749, 1.874], [8.251, 4.613, 8.34], [10.728, 4.962, 7.212], [11.02, 3.046, 9.844], [1.457, 5.989, 9.33], [10.432, 8.202, 1.739], [0.928, 5.622, 4.08], [8.707, 2.299, 1.54], [7.081, 8.758, 6.619], [7.595, 7.75, 1.003], [3.909, 7.765, 7.55], [8.125, 5.053, 1.906], [2.294, 3.348, 0.651], [9.124, 0.228, 6.392], [4.442, 1.484, 3.963], [5.042, 4.914, 1.221], [2.8, 2.227, 5.988], [1.448, 9.435, 0.959], [8.002, 8.001, 3.765], [3.754, 7.045, 3.999], [4.938, 1.975, 7.473], [10.68, 10.149, 8.399], [5.547, 5.764, 6.191], [8.41, 8.866, 9.323], [0.236, 7.649, 7.196], [7.453, 3.129, 6.39], [3.901, 7.567, 10.708], [3.854, 10.163, 10.811], [5.996, 9.538, 2.714], [2.839, 2.979, 9.094], [2.704, 5.371, 6.519], [1.488, 9.956, 6.086], [9.838, 6.585, 9.48], [0.21, 10.974, 2.967], [3.389, 10.888, 7.935], [9.963, 0.09, 0.413], [5.563, 6.896, 2.434], [6.298, 1.136, 2.152], [3.094, 0.442, 1.956], [8.544, 10.396, 2.606], [8.541, 6.364, 6.37], [1.497, 0.819, 10.443], [9.913, 2.717, 6.517], [4.043, 4.251, 3.675]], "Ti": [[3.748, 8.804, 9.428], [9.704, 0.631, 2.062], [3.087, 1.686, 7.715], [8.584, 1.712, 5.578], [5.785, 0.239, 3.742], [8.35, 3.434, 3.123], [1.413, 10.353, 7.829], [7.198, 1.454, 0.502], [8.876, 4.558, 6.617], [6.734, 5.978, 1.129]]}}, "run_times": ["melt and quench on the learned potential PET-MAD-S 1.6 (with VASP's single points, to correct its pressure), 6 runs (97 atoms): 8,256 to 12,865 s each on 4 vCPUs (AMD EPYC).", "r²SCAN+rVV10 relaxation in VASP, 6 runs (97 atoms): 1,019 to 5,499 s each on 16 vCPUs (AMD EPYC, Intel Xeon).", "r²SCAN response to a field in VASP, 4 runs (97 atoms): 1,835 to 3,409 s each on 16 vCPUs (AMD EPYC, Intel Xeon).", "r²SCAN+rVV10 force constants in VASP, 4 runs (97 atoms): 1,465 to 4,775 s each on 16 vCPUs (AMD EPYC).", "r²SCAN+rVV10 elastic constants in VASP, 6 runs (97 atoms): 2,685 to 7,006 s each on 16 vCPUs (AMD EPYC, Intel Xeon).", "HSE06 levels in VASP, 4 runs (97 atoms): 316 to 751 s each on 16 vCPUs (AMD EPYC, Intel Xeon).", "r²SCAN optical spectrum in VASP, 4 runs (97 atoms): 945 to 2,281 s each on 16 vCPUs (AMD EPYC)."]}